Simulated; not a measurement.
{"formula": "CaIr3Ge2", "space_group": "P6/mmm", "property": "plasma frequency and Fermi velocity", "method": {"name": "r²SCAN", "program": "The DFT code and BoltzTraP2 26.3.1", "known_error": "In our tests on 28 metals, its plasma frequencies missed the measured ones by 13% in the median and were mostly too high, most of all in the magnets Fe and FeSn, at 1.7 and 2.6 times the measured."}, "notes": ["BoltzTraP2 interpolated the bands from 2700 irreducible k-points. The sums over the Fermi surface are at 300 K, without spin–orbit coupling. The plasma frequency is Drude's, unscreened. All electrons are taken to have one mean free path λ, which isn't calculated. Correlations that make electrons heavier are left out."], "values": {"plasma_frequency_eV": 5.93, "rms_fermi_velocity_1e5_m_per_s": 7.75, "resistivity_times_mean_free_path_1e-16_ohm_m2": 11.9, "lowest_plasma_frequency_eV": 3.19, "highest_plasma_frequency_eV": 9.23, "resistivity_times_mean_free_path_along_best_axis_1e-16_ohm_m2": 5.32, "resistivity_times_mean_free_path_along_worst_axis_1e-16_ohm_m2": 31.7}, "structure": {"cell": {"a": 5.622, "c": 3.775}, "sites": [["Ca", "1a", 0, 0, 0], ["Ir", "3g", 0.5, 0, 0.5], ["Ge", "2c", "1/3", "2/3", 0]], "relaxed_in": "r²SCAN", "starting_structure": "a calculated one from the Alexandria database"}, "ground_state": {"method": "r²SCAN", "program": "dft", "energy_above_hull_meV_per_atom": 59, "magnetic_order": "none"}, "notes_on_the_results": {"notes": ["The plasma frequency is 3.19 eV in the ab plane and 9.23 along c, with a root mean square of 5.93. On their own k-mesh, these sums have 0.39 states per eV and atom at the Fermi level.", "The resistivity times λ is 31.7 × 10⁻¹⁶ Ω m² in the ab plane and 5.32 along c, with a harmonic mean of 11.9."]}, "run_times": {"this_property": ["r²SCAN single point with band energies, 6 runs (6 atoms, 539 k-points): from 7 s (bands at 171 k-points) to 46 s (bands at 320 k-points) on 4 vCPUs (AMD EPYC), summing to 1.9 min.", "r²SCAN single point with band energies, 4 runs (6 atoms, 539 k-points): from 9 s to 18 s (both of those: bands at 1,350 k-points) on 16 vCPUs, summing to 51 s.", "BoltzTraP2, band interpolation and Boltzmann transport, 5 runs (6 atoms, 4 bands): from 8 s (171 irreducible k-points) to 77 s (2,700 irreducible k-points) on 4 vCPUs (AMD EPYC), summing to 2.0 min.", "Together these used 29 vCPU-minutes."]}}